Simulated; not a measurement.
{"fragment": "I", "formula": "I", "covered_by": "(Cp)*, 3 in the cell, or 1.9 a nm²", "abbreviations": {"Cp": "cyclopentadienyl, C5H5"}, "face": "Ir(111)", "about": "Part of a network of reactions for the thermal atomic layer deposition of Ir on itself. The slab was cut from the crystal at rev-vdW-DF2's lattice (a = 3.859 Å), and is 11.1 Å thick, with its lowest 67% of atoms held. In rev-vdW-DF2's tests of this slab with Cl, CO and an adatom, a finer k-mesh than the energies' moved an energy of adsorption by up to 0.02 eV (1.0%), a wider cell (where the site was the same) by 0.05 eV (2.3%), and more held layers by 0.06 eV (2.9%), where the percentages are of those energies' mean size.", "method": "Plane-wave PAW DFT in our DFT code. rev-vdW-DF2 made the structures and vibrations, from starts that learned potentials proposed, and r²SCAN+rVV10, optB88-vdW and RPBE are single points on those structures. optB88-vdW is close kin to rev-vdW-DF2, so their agreement shows little. RPBE has no dispersion, so it binds large fragments too weakly, to the slab and to each other. A star marks what is adsorbed. Energies are electronic, with no zero-point energy unless they say so. PET-MAD ran with D3 dispersion. The slab is Ir150, with its lowest 100 atoms held, in a cell of 1.61 nm² by 27.5 Å, with a dipole correction. Its k-mesh is 2×2 shifted for structures and 3×3 shifted for energies, which are extrapolated from a Gaussian smearing of 0.2 eV. Each energy had a search for lower electronic states. rev-vdW-DF2's also tested for a magnet, and the other methods have spin only where it found one. In a bond or a structure the slab's atoms are marked (s) and the layer's (l), and z is from the slab's highest atom under the layer alone. Atoms count as bonded within 1.22 times the sum of their covalent radii plus 0.1 Å, and hollows of different stacking aren't told apart. Wavenumbers are with the slab held still, so by the reduced mass the stretch of a bond to one of its atoms is too low, by up to about half where that atom is much the lighter. The layer is held still too, so the stretch of a heavy atom's bond to one of its light atoms can be several times too low. The layer's copies are spectators, and whatever the equation names is added to them. Every structure has that same count, which stay whole on the slab but are arranged anew, and its energy is taken against the layer alone, as its own search arranged it, which needn't be the lowest way. What is added can squeeze the spectators into the rest of a small cell, which can cost more than on a wide face at this coverage. Only a metal atom that is added, bare or in a complex, may bond to spectators, and not if one of its ligands is their like. Any other bond to one counts as another species, and so as another step. Whether such a layer would form, or last at a process's temperature, isn't tested here.", "the_layer_alone_in_rev-vdW-DF2": {"copies_by_their_bonds": {"C to 1 Ir (×5)": 3}}, "known_errors": ["Against 9 binding energies of H, O and small molecules on Ru, Rh and Ir, derived from measurements, the mean absolute error was 0.33 eV (29% of the mean size) in rev-vdW-DF2, 0.49 (43%) in r²SCAN+rVV10, 0.33 (29%) in optB88-vdW and 0.29 (25%) in RPBE. In rev-vdW-DF2, all of them were too strong. RPBE's error is mostly that of NH₃ and two alkanes, which it binds too weakly or not at all. In rev-vdW-DF2, 7 differences between them of over 0.2 eV (0.61 on average) were 25% off, and 100% had the right sign. So rev-vdW-DF2 missed our pass mark (0.2 eV and 25%, with differences under 50% off and 85% right in sign). Trends between faces are barely tested. No measured case had a halogen, a precursor or a large ligand, or was on Mo or a compound.", "That check is of clean faces. Among spectators only two values were checked, water's binding among O on Ru and CO's barrier to burning among O on Rh (with 0.44 of a layer, against the measured 0.5), and the mean absolute error was 0.18 eV (20% of the mean size) in rev-vdW-DF2, 0.33 (37%) in r²SCAN+rVV10, 0.18 (21%) in optB88-vdW and 0.27 (30%) in RPBE. These are too few for a pass.", "A lower arrangement may exist. A fragment that is no step's reactant has seldom had such a start.", "Of 161 random states and tops on covered faces, a search twice as long from another seed found one lower by over 0.1 eV for 29 (18%), by 1.12 eV at most, and only a higher one for 25. It found one for 1 of the 2 that had none.", "In 14 random cases with no spin in the narrower cells, VASP's r²SCAN+rVV10 gave the saddles' heights over their two ends within 0.008 eV of this program's on average (1.0% of their mean size), and 0.04 eV at worst."], "search": "The learned potential PET-MAD relaxed 73 starts, and then 32 changes to the lowest. Some were set aside, as it bonded to a spectator (2 starts). Another learned potential relaxed the lowest again. DFT relaxed 4 of the proposed structures.", "reaction": "I(g) → I*", "its_energy_eV": {"covered": {"rev-vdW-DF2": -2.93, "r²SCAN+rVV10": -3.17, "optB88-vdW": -2.84, "RPBE": -2.01, "range": "1.16 eV, 42% of their mean size (0.33 eV without RPBE)", "signs": "agree"}, "clean": {"rev-vdW-DF2": -3.13, "r²SCAN+rVV10": -3.35, "optB88-vdW": -3.02, "RPBE": -2.37}}, "rise_from_the_clean_face_eV": {"rev-vdW-DF2": 0.19, "r²SCAN+rVV10": 0.18, "optB88-vdW": 0.17, "RPBE": 0.36, "range": "0.19 eV, 84% of their mean size (0.02 eV without RPBE)", "signs": "agree"}, "in_rev-vdW-DF2": {"bonded": "I to 3 Ir", "bonded_on_the_clean_face": "I to 3 Ir", "bonds_to_the_slab_Å": {"I1–Ir(s)": [2.75, 2.75, 2.75]}, "bader_charge_e": -0.03, "work_function_eV": {"the_layer_alone": 4.04, "with_it": 3.97}, "wavenumbers_cm-1": "60 61 115", "to_the_nearest_spectators_Å": ["I1–H(l) 4.45", "I1–H(l) 4.46", "I1–H(l) 4.46"], "structure_Å": "I1 0.00 0.00 2.05; Ir(s) -0.01 -1.63 -0.17; Ir(s) -1.41 0.82 -0.17; Ir(s) 1.41 0.81 -0.17; H(l) 2.90 -3.35 2.48; H(l) -4.36 -0.85 2.48; H(l) 1.44 4.20 2.48"}, "notes": ["Some of the clean face's values are from a cell of another width."], "run_times": ["a search for a fragment's layers with the learned potential PET-MAD (230 atoms): 4,885 s on 16 vCPUs (AMD EPYC).", "anneals by molecular dynamics, and relaxations with a learned potential, and not DFT (180 atoms): 146 s on one shared H100.", "relaxations with a learned potential, and not DFT, 2 runs (180 to 181 atoms): 1 s each on one shared H100.", "rev-vdW-DF2 relaxation of a slab in our DFT code, 9 runs (180 to 181 atoms): 217 to 775 s each on 16 vCPUs (AMD EPYC, Intel Xeon).", "a run of our DFT code that needed more memory, 3 runs (180 to 181 atoms): 338 to 474 s each on 16 vCPUs (AMD EPYC, Intel Xeon).", "rev-vdW-DF2 single point on a slab in our DFT code, with a search for lower electronic states, 3 runs (180 to 181 atoms): 884 to 1,266 s each on 32 vCPUs (AMD EPYC, Intel Xeon).", "a search for a fragment's poses with the learned potential PET-MAD (151 atoms): 91 s on 16 vCPUs (Intel Xeon).", "a search for a fragment's poses among spectators with the learned potential PET-MAD (181 atoms): 425 s on 16 vCPUs (AMD EPYC).", "r²SCAN+rVV10 single point on a slab in our DFT code, with a search for lower electronic states, 2 runs (180 to 181 atoms): 1,177 to 1,218 s each on 16 vCPUs (Intel Xeon).", "optB88-vdW single point on a slab in our DFT code, with a search for lower electronic states, 2 runs (180 to 181 atoms): 263 to 444 s each on 16 vCPUs (AMD EPYC, Intel Xeon).", "RPBE single point on a slab in our DFT code, with a search for lower electronic states, 2 runs (180 to 181 atoms): 254 to 559 s each on 16 vCPUs (Intel Xeon).", "rev-vdW-DF2 single point on a slab in our DFT code, with a search for lower electronic states (180 atoms): 213 s on 16 vCPUs (Intel Xeon).", "rev-vdW-DF2 force constants of an adsorbate by finite differences in our DFT code (181 atoms): 299 s on 16 vCPUs (AMD EPYC)."]}